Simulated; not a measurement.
{"formula": "Ag3FeF7", "space_group": "Cm", "property": "electric field gradients and quadrupole couplings", "method": {"name": "r²SCAN+U (U = 2.5 eV on Fe)", "program": "dft", "known_error": "In our tests on 74 crystals, none a known magnet or with a U, 83 quadrupole couplings lay typically 10% from the measured ones, but small ones can be far off, and in four salts with nearly degenerate d orbitals Fe's Mössbauer splittings were mostly 1.6 to 3 times too large."}, "notes": ["The gradients are for atoms at rest. Vzz is the tensor's principal value of largest size. A site's number counts its element's sites in the structure's order.", "The gradients are those of the magnetic state, whose order, uneven filling of the orbitals or slight distortion can give a site a gradient or an asymmetry that the structure's symmetry forbids. Where it makes a site's atoms differ, the largest is given.", "The remaining notes are on the crystal's structure and ground state.", "In our tests on five chlorides and bromides, the gap in r²SCAN with a U was up to 1.5 eV too narrow. We have tested no fluoride, whose gap may be several eV too narrow.", "r²SCAN+U can choose the wrong magnetic order, or give one to a crystal that really has none."], "caution": "Some of these results are doubtful; see the notes after them.", "values": {"sites": {"Ag1": {"Vzz_1e21_V_per_m2": -3.34, "asymmetry": 0.86, "Vzz_axis": "towards a neighbouring F"}, "Ag2": {"Vzz_1e21_V_per_m2": 5.49, "asymmetry": 0.42, "Vzz_axis": "at 18° to its shortest bond (to F)"}, "Fe": {"Vzz_1e21_V_per_m2": 2.21, "asymmetry": 0.95}, "F1": {"Vzz_1e21_V_per_m2": 5.16, "asymmetry": 0.71}, "F2": {"Vzz_1e21_V_per_m2": 3.89, "asymmetry": 0.67}, "F3": {"Vzz_1e21_V_per_m2": 15.1, "asymmetry": 0.62}, "F4": {"Vzz_1e21_V_per_m2": 8.17, "asymmetry": 0.28}, "F5": {"Vzz_1e21_V_per_m2": 6.93, "asymmetry": 0.79}}}, "structure": {"cell": {"a": 7.988, "b": 7.495, "c": 6.002, "beta": 122.99}, "sites": [["Ag", "2a", 0, 0, 0], ["Ag", "4b", 0.0105, 0.2532, 0.5564], ["Fe", "2a", 0.5079, 0, 1.0563], ["F", "2a", 0.3519, 0, 0.2154], ["F", "2a", 0.6214, 0, 0.8317], ["F", "2a", 1.006, 0, 0.3991], ["F", "4b", 0.1747, 0.3153, 0.2946], ["F", "4b", 0.3447, 0.1969, 0.8261]], "relaxed_in": "r²SCAN+U (U = 2.5 eV on Fe)", "starting_structure": "a calculated one from the Alexandria database"}, "ground_state": {"method": "r²SCAN+U", "program": "dft", "energy_above_hull_meV_per_atom": 33, "magnetic_order": "ferrimagnetic"}, "notes_on_the_results": {"notes": ["By Löwdin's projections, Ag1's d orbitals hold 9.94 electrons, and dxy + dx²−y² − (dxz + dyz)/2 − dz² is −0.01, with z along the axis of Vzz; Ag2's d orbitals hold 9.64 electrons, and dxy + dx²−y² − (dxz + dyz)/2 − dz² is +0.22, with z along the axis of Vzz. These counts move charge from anions to cations, so they compare only between sites with like neighbours, and to about 0.03 electron. A positive imbalance makes Vzz more positive, but uneven p orbitals, which aren't counted, often outweigh it.", "Where the asymmetry is near 1, Vzz's sign and axis say little.", "The remaining notes are on the crystal's structure and ground state.", "The crystal's relaxation moved far from the starting structure.", "Another structure of this formula, one built by analogy with a form of Ag₂NiFeF₇, in space group Cmmm, lies 30 meV per atom below the crystal.", "The electrons with a U may settle in several states, and this is the lowest that a search found in this cell."]}, "run_times": {"this_property": ["r²SCAN+U single point with electric field gradients (11 atoms, 288 k-points, spin-polarised): 33 s on 16 vCPUs (AMD EPYC).", "r²SCAN+U single point (11 atoms, 288 k-points, spin-polarised): 46 s on 16 vCPUs (AMD EPYC).", "Together these used 21 vCPU-minutes."]}}